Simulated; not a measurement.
{"formula": "Tl3AlCl6", "space_group": "Cmc2_1", "property": "Bader charges", "method": {"name": "r²SCAN+rVV10, with Bader's analysis of the density", "program": "our DFT code", "known_error": "In our tests on over 100 crystals, our DFT code's and VASP's mean charges of an element differed by 0.01 e in the median, and by about 0.3 e at most, in perchlorates, where our DFT code's match a calculation with all the electrons."}, "notes": ["Sites are numbered by element in the order of the structure's list, and are given only where an element's atoms differ by 0.05 e or more.", "A Bader charge is not an oxidation state: in a salt it's usually smaller, and in an alloy it also counts how the atoms share the space.", "Our own script averages the atoms' charges, and gives any maximum of the density on a bond between two like atoms of a non-metal or metalloid to those atoms.", "The values leave out spin–orbit coupling.", "The remaining notes are on the crystal's structure and ground state.", "Without spin–orbit coupling, the gap in r²SCAN+rVV10 of a halide of Tl or Pb is typically about 10% too narrow.", "With spin–orbit coupling a gap in r²SCAN+rVV10 is usually too narrow, so it needn't be nearer the real one than the gap without."], "caution": "The crystal's structure or ground state is in some doubt; see the notes after the results.", "structure": {"cell": {"a": 10.935, "b": 15.703, "c": 7.506}, "sites": [["Tl", "4a", 0, 0.0999, 0], ["Tl", "8b", 0.1788, 0.4055, 0.0201], ["Al", "4a", 0, 0.2944, 0.5787], ["Cl", "4a", 0, 0.2644, 0.3021], ["Cl", "4a", 0, 0.4309, 0.6167], ["Cl", "8b", 0.1608, 0.2454, 0.7075], ["Cl", "8b", 0.1707, 0.0069, 0.2635]], "relaxed_in": "r²SCAN+rVV10", "starting_structure": "a calculated one from the Alexandria database"}, "values": {"mean_charges_e": {"Tl": 0.74, "Al": 2.46, "Cl": -0.78}, "charges_of_unlike_sites_e": {"Cl1": -0.83, "Cl2": -0.83, "Cl3": -0.82, "Cl4": -0.69}, "mean_basin_volumes_Å3": {"Tl": 33.2, "Al": 4.5, "Cl": 34.8}}, "ground_state": {"method": "r²SCAN+rVV10", "program": "our DFT code", "energy_above_hull_meV_per_atom": 46, "magnetic_order": "none"}, "notes_on_the_results": {"notes": ["The basins leave out 3% of the cell, where the density is under 0.001 electrons per bohr³.", "The remaining notes are on the crystal's structure and ground state.", "The crystal's relaxation moved far from the starting structure.", "The crystal's strongest bonds, judged by their lengths, formed chains before its relaxation, and now form a three-dimensional network."]}, "run_times": {"this_property": ["Our DFT code, r²SCAN+rVV10 single point with Bader charges (20 atoms, 75 k-points): 17 s on 16 vCPUs (AMD EPYC)."]}}